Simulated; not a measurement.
{"series": "dissociative adsorption, as a guest atom changes (reaction: Si₂H₆(g) → SiH₃* + SiH₃*; crystal: Si; face: (001)-2×1; cover of the other sites: H; at the two atoms of one dimer (bare Si and bare Si))", "what_changes": "a guest atom", "about": "These values are gathered from the members' own records, and the series may have further members that aren't given here. A pair of members is compared in the methods that have both. The methods disagree on it if two put it in opposite orders, each by more than any stated margin, and it's otherwise too close to tell if one is within that margin. Signs are counted likewise. A percentage is null where the mean size is within the margin. Agreement between methods doesn't show that they're right.", "quantities": [{"quantity": "the barrier from the lowest earlier minimum on the surface to the saddle, in eV"}, {"quantity": "the largest rise on the whole way from the reactants to the products, any desorption included, in eV"}, {"quantity": "the saddle's energy from the gas, in eV"}, {"quantity": "the adsorption energy, in eV", "methods_and_checks": [{"for": ["none", "with one C atom in the nearest like top site that isn't bonded to the site", "with one C atom just under the site", "with one Ge atom in the nearest like top site that isn't bonded to the site", "with one Ge atom just under the site"], "about": "Plane-wave PAW DFT on slabs in the DFT code, with no zero-point terms. A learned potential proposed the structures, r²SCAN+rVV10 converged them, and any other method is a single point on those. This sort of step missed our check against measurements. Against 3 measured activation energies of hydrides' and HCl's sticking on Si(001) and Ge(001), with zero-point terms added and the lowest of our mechanisms for each, r²SCAN+rVV10 was off by 0.33 eV on average (98% of their mean size), and too low in each. On the same structures the error was 0.26 eV (77%) in HSE06-D3(BJ), 0.21 eV (62%) in rev-vdW-DF2, 0.19 eV (57%) in RPBE. An apparent activation energy of sticking is only a rough measure of the saddle's energy from the gas. RPBE has no dispersion term, so can put a state that dispersion binds, as it does a large adsorbed molecule, far too high. The methods' agreement is therefore also counted without it. A value “on a cluster” is a hybrid's on the slab, corrected to the named method on a cluster that is cut from it, and so isn't independent of that hybrid's."}, {"for": ["with one As atom in the nearest like top site that isn't bonded to the site", "with one As atom just under the site", "with one Ga atom in the nearest like top site that isn't bonded to the site", "with one Ga atom just under the site", "with one P atom in the nearest like top site that isn't bonded to the site", "with one P atom just under the site", "with one Sb atom in the nearest like top site that isn't bonded to the site", "with one Sb atom just under the site", "with one Sn atom in the nearest like top site that isn't bonded to the site", "with one Sn atom just under the site"], "about": "Plane-wave PAW DFT on slabs in the DFT code, with no zero-point terms. A learned potential proposed the structures, r²SCAN+rVV10 converged them, and any other method is a single point on those. This sort of step missed our check against measurements. Against 3 measured activation energies of hydrides' and HCl's sticking on Si(001) and Ge(001), with zero-point terms added and the lowest of our mechanisms for each, r²SCAN+rVV10 was off by 0.33 eV on average (98% of their mean size), and too low in each. On the same structures the error was 0.26 eV (77%) in HSE06-D3(BJ), 0.21 eV (62%) in rev-vdW-DF2, 0.19 eV (57%) in RPBE. An apparent activation energy of sticking is only a rough measure of the saddle's energy from the gas. RPBE has no dispersion term, so can put a state that dispersion binds, as it does a large adsorbed molecule, far too high. The methods' agreement is therefore also counted without it."}], "members": [{"member": "none", "r²SCAN+rVV10": -0.46, "CCSD(T) on a cluster": -0.45, "HSE06-D3(BJ)": -0.64, "rev-vdW-DF2": -0.43, "RPBE": 0.14, "ωB97M-V on a cluster": -0.57}, {"member": "with one As atom in the nearest like top site that isn't bonded to the site", "r²SCAN+rVV10": -0.47, "HSE06-D3(BJ)": -0.66, "rev-vdW-DF2": -0.44, "RPBE": 0.12}, {"member": "with one As atom just under the site", "note": "Its own record lists a doubt.", "r²SCAN+rVV10": -0.41, "HSE06-D3(BJ)": -0.64, "rev-vdW-DF2": -0.44, "RPBE": 0.36}, {"member": "with one C atom in the nearest like top site that isn't bonded to the site", "r²SCAN+rVV10": -0.43, "CCSD(T) on a cluster": -0.38, "HSE06-D3(BJ)": -0.61, "rev-vdW-DF2": -0.39, "RPBE": 0.14, "ωB97M-V on a cluster": -0.53}, {"member": "with one C atom just under the site", "note": "Its own record lists a doubt.", "r²SCAN+rVV10": -0.47, "CCSD(T) on a cluster": -0.53, "HSE06-D3(BJ)": -0.7, "rev-vdW-DF2": -0.47, "RPBE": 0.15, "ωB97M-V on a cluster": -0.61}, {"member": "with one Ga atom in the nearest like top site that isn't bonded to the site", "r²SCAN+rVV10": -0.51, "HSE06-D3(BJ)": -0.73, "rev-vdW-DF2": -0.49, "RPBE": 0.23}, {"member": "with one Ga atom just under the site", "r²SCAN+rVV10": -0.46, "HSE06-D3(BJ)": -0.64, "rev-vdW-DF2": -0.43, "RPBE": 0.31}, {"member": "with one Ge atom in the nearest like top site that isn't bonded to the site", "r²SCAN+rVV10": -0.42, "CCSD(T) on a cluster": -0.42, "HSE06-D3(BJ)": -0.59, "rev-vdW-DF2": -0.42, "RPBE": 0.17, "ωB97M-V on a cluster": -0.52}, {"member": "with one Ge atom just under the site", "r²SCAN+rVV10": -0.46, "CCSD(T) on a cluster": -0.46, "HSE06-D3(BJ)": -0.64, "rev-vdW-DF2": -0.42, "RPBE": 0.15, "ωB97M-V": -0.58}, {"member": "with one P atom in the nearest like top site that isn't bonded to the site", "r²SCAN+rVV10": -0.47, "HSE06-D3(BJ)": -0.65, "rev-vdW-DF2": -0.45, "RPBE": 0.1}, {"member": "with one P atom just under the site", "r²SCAN+rVV10": -0.41, "HSE06-D3(BJ)": -0.64, "rev-vdW-DF2": -0.44, "RPBE": 0.36}, {"member": "with one Sb atom in the nearest like top site that isn't bonded to the site", "r²SCAN+rVV10": -0.49, "HSE06-D3(BJ)": -0.68, "rev-vdW-DF2": -0.46, "RPBE": 0.12}, {"member": "with one Sb atom just under the site", "note": "Its own record lists a doubt.", "r²SCAN+rVV10": -0.41, "HSE06-D3(BJ)": -0.65, "rev-vdW-DF2": -0.43, "RPBE": 0.37}, {"member": "with one Sn atom in the nearest like top site that isn't bonded to the site", "r²SCAN+rVV10": -0.46, "HSE06-D3(BJ)": -0.66, "rev-vdW-DF2": -0.43, "RPBE": 0.16}, {"member": "with one Sn atom just under the site", "r²SCAN+rVV10": -0.48, "HSE06-D3(BJ)": -0.68, "rev-vdW-DF2": -0.45, "RPBE": 0.13}], "agreement": {"margin": 0.03, "all methods but CCSD(T) on a cluster and RPBE and ωB97M-V on a cluster": {"on_each_member's_sign": {"agree": 15, "disagree": 0}, "on_each_pair's_order": {"agree": 19, "disagree": 0, "too_close_to_tell": 86}}, "all methods": {"on_each_member's_sign": {"agree": 0, "disagree": 15}, "on_each_pair's_order": {"agree": 7, "disagree": 19, "too_close_to_tell": 79}}, "HSE06-D3(BJ) against r²SCAN+rVV10": {"on_each_member's_sign": {"agree": 15, "disagree": 0}, "on_each_pair's_order": {"agree": 32, "disagree": 0, "too_close_to_tell": 73}, "mean_difference": -0.2, "mean_absolute_difference_as_percent_of_the_mean_size": 44.1, "mean_absolute_difference_in_changes_between_members_as_percent_of_their_mean_size": 75.4}, "rev-vdW-DF2 against r²SCAN+rVV10": {"on_each_member's_sign": {"agree": 15, "disagree": 0}, "on_each_pair's_order": {"agree": 19, "disagree": 0, "too_close_to_tell": 86}, "mean_difference": 0.0147, "mean_absolute_difference_as_percent_of_the_mean_size": 5.6, "mean_absolute_difference_in_changes_between_members_as_percent_of_their_mean_size": 74.9}, "RPBE against r²SCAN+rVV10": {"on_each_member's_sign": {"agree": 0, "disagree": 15}, "on_each_pair's_order": {"agree": 36, "disagree": 9, "too_close_to_tell": 60}, "mean_difference": 0.655, "mean_absolute_difference_as_percent_of_the_mean_size": 144.2, "mean_absolute_difference_in_changes_between_members_as_percent_of_their_mean_size": 253.5}, "CCSD(T) on a cluster against r²SCAN+rVV10": {"on_each_member's_sign": {"agree": 5, "disagree": 0}, "on_each_pair's_order": {"agree": 3, "disagree": 0, "too_close_to_tell": 7}, "mean_difference": 0.0, "mean_absolute_difference_as_percent_of_the_mean_size": 5.4, "mean_absolute_difference_in_changes_between_members_as_percent_of_their_mean_size": null}, "ωB97M-V on a cluster against r²SCAN+rVV10": {"on_each_member's_sign": {"agree": 4, "disagree": 0}, "on_each_pair's_order": {"agree": 3, "disagree": 0, "too_close_to_tell": 3}, "mean_difference": -0.113, "mean_absolute_difference_as_percent_of_the_mean_size": 25.3, "mean_absolute_difference_in_changes_between_members_as_percent_of_their_mean_size": null}}}, {"quantity": "the reaction energy, in eV", "methods_and_checks": [{"for": ["none", "with one C atom in the nearest like top site that isn't bonded to the site", "with one C atom just under the site", "with one Ge atom in the nearest like top site that isn't bonded to the site", "with one Ge atom just under the site"], "about": "Plane-wave PAW DFT on slabs in the DFT code, with no zero-point terms. A learned potential proposed the structures, r²SCAN+rVV10 converged them, and any other method is a single point on those. This sort of step missed our check against measurements. Against 3 measured activation energies of hydrides' and HCl's sticking on Si(001) and Ge(001), with zero-point terms added and the lowest of our mechanisms for each, r²SCAN+rVV10 was off by 0.33 eV on average (98% of their mean size), and too low in each. On the same structures the error was 0.26 eV (77%) in HSE06-D3(BJ), 0.21 eV (62%) in rev-vdW-DF2, 0.19 eV (57%) in RPBE. An apparent activation energy of sticking is only a rough measure of the saddle's energy from the gas. RPBE has no dispersion term, so can put a state that dispersion binds, as it does a large adsorbed molecule, far too high. The methods' agreement is therefore also counted without it. A value “on a cluster” is a hybrid's on the slab, corrected to the named method on a cluster that is cut from it, and so isn't independent of that hybrid's."}, {"for": ["with one As atom in the nearest like top site that isn't bonded to the site", "with one As atom just under the site", "with one Ga atom in the nearest like top site that isn't bonded to the site", "with one Ga atom just under the site", "with one P atom in the nearest like top site that isn't bonded to the site", "with one P atom just under the site", "with one Sb atom in the nearest like top site that isn't bonded to the site", "with one Sb atom just under the site", "with one Sn atom in the nearest like top site that isn't bonded to the site", "with one Sn atom just under the site"], "about": "Plane-wave PAW DFT on slabs in the DFT code, with no zero-point terms. A learned potential proposed the structures, r²SCAN+rVV10 converged them, and any other method is a single point on those. This sort of step missed our check against measurements. Against 3 measured activation energies of hydrides' and HCl's sticking on Si(001) and Ge(001), with zero-point terms added and the lowest of our mechanisms for each, r²SCAN+rVV10 was off by 0.33 eV on average (98% of their mean size), and too low in each. On the same structures the error was 0.26 eV (77%) in HSE06-D3(BJ), 0.21 eV (62%) in rev-vdW-DF2, 0.19 eV (57%) in RPBE. An apparent activation energy of sticking is only a rough measure of the saddle's energy from the gas. RPBE has no dispersion term, so can put a state that dispersion binds, as it does a large adsorbed molecule, far too high. The methods' agreement is therefore also counted without it."}], "members": [{"member": "none", "r²SCAN+rVV10": -2.69, "CCSD(T) on a cluster": -2.76, "HSE06-D3(BJ)": -2.89, "rev-vdW-DF2": -2.51, "RPBE": -1.9, "ωB97M-V on a cluster": -2.79}, {"member": "with one As atom in the nearest like top site that isn't bonded to the site", "r²SCAN+rVV10": -2.7, "HSE06-D3(BJ)": -2.89, "rev-vdW-DF2": -2.51, "RPBE": -1.9}, {"member": "with one As atom just under the site", "note": "Its own record lists a doubt.", "r²SCAN+rVV10": -1.75, "HSE06-D3(BJ)": -1.86, "rev-vdW-DF2": -1.69, "RPBE": -1.05}, {"member": "with one C atom in the nearest like top site that isn't bonded to the site", "r²SCAN+rVV10": -2.64, "CCSD(T) on a cluster": -2.68, "HSE06-D3(BJ)": -2.82, "rev-vdW-DF2": -2.46, "RPBE": -1.89, "ωB97M-V on a cluster": -2.75}, {"member": "with one C atom just under the site", "note": "Its own record lists a doubt.", "r²SCAN+rVV10": -2.68, "CCSD(T) on a cluster": -2.8, "HSE06-D3(BJ)": -2.92, "rev-vdW-DF2": -2.5, "RPBE": -1.78, "ωB97M-V on a cluster": -2.8}, {"member": "with one Ga atom in the nearest like top site that isn't bonded to the site", "r²SCAN+rVV10": -2.64, "HSE06-D3(BJ)": -2.84, "rev-vdW-DF2": -2.45, "RPBE": -1.85}, {"member": "with one Ga atom just under the site", "r²SCAN+rVV10": -1.93, "HSE06-D3(BJ)": -2.04, "rev-vdW-DF2": -1.89, "RPBE": -1.31}, {"member": "with one Ge atom in the nearest like top site that isn't bonded to the site", "r²SCAN+rVV10": -2.69, "CCSD(T) on a cluster": -2.76, "HSE06-D3(BJ)": -2.88, "rev-vdW-DF2": -2.5, "RPBE": -1.89, "ωB97M-V on a cluster": -2.79}, {"member": "with one Ge atom just under the site", "r²SCAN+rVV10": -2.67, "CCSD(T) on a cluster": -2.77, "HSE06-D3(BJ)": -2.86, "rev-vdW-DF2": -2.48, "RPBE": -1.88, "ωB97M-V": -2.8}, {"member": "with one P atom in the nearest like top site that isn't bonded to the site", "r²SCAN+rVV10": -2.7, "HSE06-D3(BJ)": -2.89, "rev-vdW-DF2": -2.52, "RPBE": -1.92}, {"member": "with one P atom just under the site", "note": "The program warned of one of its states in HSE06-D3(BJ).", "r²SCAN+rVV10": -1.73, "HSE06-D3(BJ)": -1.91, "rev-vdW-DF2": -1.64, "RPBE": -0.92}, {"member": "with one Sb atom in the nearest like top site that isn't bonded to the site", "r²SCAN+rVV10": -2.7, "HSE06-D3(BJ)": -2.89, "rev-vdW-DF2": -2.51, "RPBE": -1.89}, {"member": "with one Sb atom just under the site", "note": "Its own record lists a doubt.", "r²SCAN+rVV10": -1.72, "HSE06-D3(BJ)": -1.81, "rev-vdW-DF2": -1.65, "RPBE": -1.02}, {"member": "with one Sn atom in the nearest like top site that isn't bonded to the site", "r²SCAN+rVV10": -2.68, "HSE06-D3(BJ)": -2.89, "rev-vdW-DF2": -2.49, "RPBE": -1.86}, {"member": "with one Sn atom just under the site", "r²SCAN+rVV10": -2.61, "HSE06-D3(BJ)": -2.8, "rev-vdW-DF2": -2.41, "RPBE": -1.8}], "agreement": {"margin": 0.03, "all methods but CCSD(T) on a cluster and RPBE and ωB97M-V on a cluster": {"on_each_member's_sign": {"agree": 15, "disagree": 0}, "on_each_pair's_order": {"agree": 68, "disagree": 1, "too_close_to_tell": 36}}, "all methods": {"on_each_member's_sign": {"agree": 15, "disagree": 0}, "on_each_pair's_order": {"agree": 59, "disagree": 7, "too_close_to_tell": 39}}, "HSE06-D3(BJ) against r²SCAN+rVV10": {"on_each_member's_sign": {"agree": 15, "disagree": 0}, "on_each_pair's_order": {"agree": 69, "disagree": 0, "too_close_to_tell": 36}, "mean_difference": -0.177, "mean_absolute_difference_as_percent_of_the_mean_size": 7.3, "mean_absolute_difference_in_changes_between_members_as_percent_of_their_mean_size": 10.6}, "rev-vdW-DF2 against r²SCAN+rVV10": {"on_each_member's_sign": {"agree": 15, "disagree": 0}, "on_each_pair's_order": {"agree": 68, "disagree": 0, "too_close_to_tell": 37}, "mean_difference": 0.155, "mean_absolute_difference_as_percent_of_the_mean_size": 6.4, "mean_absolute_difference_in_changes_between_members_as_percent_of_their_mean_size": 14.2}, "RPBE against r²SCAN+rVV10": {"on_each_member's_sign": {"agree": 15, "disagree": 0}, "on_each_pair's_order": {"agree": 59, "disagree": 2, "too_close_to_tell": 44}, "mean_difference": 0.778, "mean_absolute_difference_as_percent_of_the_mean_size": 31.9, "mean_absolute_difference_in_changes_between_members_as_percent_of_their_mean_size": 17.2}, "CCSD(T) on a cluster against r²SCAN+rVV10": {"on_each_member's_sign": {"agree": 5, "disagree": 0}, "on_each_pair's_order": {"agree": 3, "disagree": 0, "too_close_to_tell": 7}, "mean_difference": -0.08, "mean_absolute_difference_as_percent_of_the_mean_size": 3.0, "mean_absolute_difference_in_changes_between_members_as_percent_of_their_mean_size": null}, "ωB97M-V on a cluster against r²SCAN+rVV10": {"on_each_member's_sign": {"agree": 4, "disagree": 0}, "on_each_pair's_order": {"agree": 3, "disagree": 0, "too_close_to_tell": 3}, "mean_difference": -0.107, "mean_absolute_difference_as_percent_of_the_mean_size": 4.0, "mean_absolute_difference_in_changes_between_members_as_percent_of_their_mean_size": null}}}]}